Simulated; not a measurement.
{"formula": "Na2AgCdBr6", "space_group": "P1", "property": "Bader charges", "method": {"name": "r²SCAN+rVV10, with Bader's analysis of the density", "program": "our DFT code", "known_error": "In our tests on over 100 crystals, our DFT code's and VASP's mean charges of an element differed by 0.01 e in the median, and by about 0.3 e at most, in perchlorates, where our DFT code's match a calculation with all the electrons."}, "notes": ["Sites are numbered by element in the order of the structure's list, and are given only where an element's atoms differ by 0.05 e or more.", "A Bader charge is not an oxidation state: in a salt it's usually smaller, and in an alloy it also counts how the atoms share the space.", "Our own script averages the atoms' charges, and gives any maximum of the density on a bond between two like atoms of a non-metal or metalloid to those atoms.", "The remaining notes are on the crystal's structure and ground state.", "r²SCAN+rVV10 can choose the wrong magnetic order, or give one to a crystal that really has none."], "caution": "The crystal's structure or ground state is in some doubt; see the notes after the results.", "values": {"mean_charges_e": {"Na": 0.87, "Ag": 0.68, "Cd": 1.08, "Br": -0.58}, "charges_of_unlike_sites_e": {"Br1": -0.56, "Br2": -0.56, "Br3": -0.55, "Br4": -0.64, "Br5": -0.64, "Br6": -0.55}, "mean_basin_volumes_Å3": {"Na": 9.6, "Ag": 18.3, "Cd": 17.4, "Br": 37.4}}, "structure": {"cell": {"a": 7.021, "b": 7.063, "c": 7.459, "alpha": 62.04, "beta": 89.67, "gamma": 63.16}, "sites": [["Na", "1a", 0, 0, 0], ["Na", "1a", 0.4946, 0.0119, 0.5042], ["Ag", "1a", 0.1915, 0.6078, 0.5815], ["Cd", "1a", 0.6913, 0.6092, 0.0884], ["Br", "1a", 0.0833, 0.4897, 0.3256], ["Br", "1a", 0.2991, 0.7531, 0.8097], ["Br", "1a", 0.4135, 0.7697, 0.319], ["Br", "1a", 0.5818, 0.0849, 0.84], ["Br", "1a", 0.7948, 0.1418, 0.2985], ["Br", "1a", 0.9209, 0.5033, 0.7967]], "relaxed_in": "r²SCAN+rVV10", "starting_structure": "a calculated one from the Alexandria database"}, "ground_state": {"method": "r²SCAN+rVV10", "program": "our DFT code", "energy_above_hull_meV_per_atom": 57, "magnetic_order": "antiferromagnetic"}, "notes_on_the_results": {"notes": ["The remaining notes are on the crystal's structure and ground state.", "In r²SCAN+rVV10, a gap as narrow as this crystal's is often half the real one, or less."]}, "run_times": {"this_property": ["Our DFT code, r²SCAN+rVV10 single point with Bader charges (20 atoms, 72 k-points, spin-polarised): 94 s on 16 vCPUs (Intel Xeon)."]}}